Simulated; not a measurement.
{"formula": "GdYAg2Se4", "space_group": "Cmm2", "property": "band gap", "method": {"name": "HSE06, without phonons or spin–orbit coupling", "program": "dft", "known_error": "In our tests on 80 compounds of Cu or Ag, HSE06 missed the measured gap by 0.35 eV on average, and was usually too narrow."}, "notes": ["Whether the gap is direct is judged in the zone of the magnetic cell, which is twice as large as the crystal's primitive cell and folds its bands.", "HSE06 with spin–orbit coupling isn't set up here for magnets.", "The remaining notes are on the crystal's structure and ground state.", "r²SCAN can choose the wrong magnetic order, or give one to a crystal that really has none."], "values": {"band_gap_eV": 1.83, "gap_type": "direct", "least_direct_gap_eV": 1.83, "band_gap_with_spin_orbit_eV": null}, "structure": {"cell": {"a": 9.615, "b": 9.62, "c": 4.306}, "sites": [["Ag", "4c", 0.25, 0.25, 0], ["Gd", "2a", 0, 0, 0.2169], ["Y", "2b", 0, 0.5, 0.7796], ["Se", "4d", 0.2031, 0, 0.7244], ["Se", "4e", 0, 0.2999, 0.2716]], "relaxed_in": "r²SCAN", "starting_structure": "a calculated one from the Open Quantum Materials Database"}, "ground_state": {"method": "r²SCAN", "program": "dft", "energy_above_hull_meV_per_atom": 0, "band_gap_eV": 1.37, "magnetic_order": "antiferromagnetic"}, "run_times": {"this_property": ["HSE06 single point with band energies (16 atoms, 3×3×3 k-mesh, bands at 5 k-points, spin-polarised): 3.0 min on 16 vCPUs (Intel Xeon).", "PBEsol+U single point (16 atoms, 9 k-points, spin-polarised): 20 s on 4 vCPUs (Intel Xeon).", "HSE06 single point (16 atoms, 3×3×3 k-mesh, spin-polarised): 2.2 min on 16 vCPUs (Intel Xeon).", "Together these used 83 vCPU-minutes."]}}